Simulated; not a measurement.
{"material": "amorphous Hf₆₉Si₂₃Y₈ oxide", "family": "amorphous high-κ oxides", "design": {"base": "Hf", "second": "Y", "second_percent": 8, "third": "Si", "third_percent": 23, "fourth": null, "fourth_percent": 0, "nitrogen": 0}, "nominal_atomic_percent": {"Hf": 23.31, "O": 66.22, "Si": 7.77, "Y": 2.7}, "method": "One cell of this glass, which learned potentials quenched from the melt and DFT then relaxed. One cell's values scatter about the glass's. Springs kept the hot anions from pairing. So fast a quench leaves more disorder than a real glass has, and the composition may really crystallise or unmix. VASP then calculated the cells in r²SCAN+rVV10 at one k-point, without spin. A cell counts as relaxed if no force is over 0.15 eV/Å. A learned potential proposes how the ions follow a strain or a field, and directions in which it slides are pinned. That can leave one cell's modulus a fifth too high. The moduli are Voigt's averages, an upper bound. Neighbours are counted within 1.32 times the cation's usual distance to its three nearest anions, and their means are over the cations. The mean bond length averages each kind of bond's median. The formation energy is from the elements' crystals and molecules, whose runs had their own cutoff and k-meshes, with no correction. The electrons' responses are plain r²SCAN's. The spectrum is of independent electrons on a finer mesh, with the empty bands raised by HSE06's shift. Tauc's line is fitted where α is 30,000 to 200,000 per cm, and no gap is given where it ends well below the cells' lowest transitions. The index is at 633 nm, from ε∞ in a finite field, with that spectrum's dispersion.", "check_against_measurements": {"summary": "Against measurements on dense films and bulk glasses of oxides and oxynitrides, this method's mean error, and its root-mean-square error in a change, were: density 1% low and 5% (45 cases); Young's modulus 18% low and 21% (29 cases); index 1% high and 3% (34 cases); dielectric constant κ 3% low and 37% (76 cases); Tauc gap 13% low and 23% (31 cases, and 1 with no value). Over amorphous materials of all sorts, they were 1% high and 2% for 50 bond lengths, and 1% high and 13% for 53 coordination numbers. No formation energy or thermal conductivity was compared.", "properties": {"density": {"bar": "met", "least_change_taken_as_resolved": "12%"}, "Young's modulus": {"bar": "missed, with an error in a change of 21% (23% among films), against a bar of 11% and 64% for predicting no change", "least_change_taken_as_resolved": "26%"}, "refractive index": {"bar": "missed, with an error in a change of 4.1% among films, against a bar of 3.5% and 19% for predicting no change", "least_change_taken_as_resolved": "7%"}, "dielectric constant κ": {"bar": "missed, with an error in a change of 37% (45% among films), against a bar of 15% and 90% for predicting no change", "least_change_taken_as_resolved": "57%"}, "Tauc gap": {"bar": "missed, with an error in a change of 23%, against a bar of 9% and 39% for predicting no change", "least_change_taken_as_resolved": "26%"}, "mean bond length": {"bar": "missed, with an error in a change of 2.7% among films, against a bar of 2% and 22% for predicting no change", "least_change_taken_as_resolved": "4%"}, "mean coordination number": {"bar": "missed, with an error in a change of 13% (15% among films), against a bar of 10% and 69% for predicting no change", "least_change_taken_as_resolved": "17%"}}}, "atoms_in_the_cell": {"Hf": 23, "O": 65, "Si": 8, "Y": 2}, "density_g_per_cm3": 7.588, "youngs_modulus_gpa": 111.271, "mean_coordination": 6.0, "mean_bond_length_angstrom": 2.047, "formation_energy_ev_per_atom": -3.523, "static_dielectric_constant": 16.072, "refractive_index": 1.958, "tauc_gap_ev": 5.542, "bulk_modulus_gpa": 111.717, "shear_modulus_gpa": 41.706, "electronic_dielectric_constant": 3.737, "hse06_gap_between_levels_at_gamma_ev": 5.349, "failures": [], "structure_from_the_learned_potential": {"cubic_cell_side_angstrom": 10.681, "positions_angstrom": {"Hf": [[3.59, 3.522, 8.046], [6.452, 9.127, 2.986], [4.653, 6.528, 3.096], [7.769, 5.59, 1.757], [6.846, 0.264, 5.806], [4.013, 9.269, 5.286], [1.224, 6.125, 1.595], [1.101, 9.667, 7.081], [8.282, 0.414, 0.143], [4.73, 6.287, 6.462], [7.751, 2.342, 2.744], [0.115, 2.002, 8.176], [5.29, 1.492, 10.44], [2.425, 0.253, 9.734], [3.732, 8.972, 1.222], [1.964, 2.261, 5.296], [9.279, 8.276, 1.873], [4.111, 1.017, 2.944], [0.442, 8.403, 9.998], [10.028, 5.012, 4.319], [5.148, 9.587, 8.367], [1.461, 9.726, 3.48], [4.898, 3.317, 4.958]], "O": [[5.209, 10.456, 1.747], [1.136, 1.02, 6.67], [7.877, 9.68, 4.555], [2.273, 8.952, 10.425], [1.637, 4.037, 1.449], [7.821, 3.802, 8.515], [5.088, 10.659, 6.644], [0.724, 7.917, 8.092], [10.171, 8.845, 3.744], [8.411, 4.153, 3.108], [3.82, 2.36, 6.354], [9.53, 9.408, 0.035], [9.294, 1.467, 1.747], [2.795, 4.324, 5.34], [5.554, 10.54, 4.253], [8.48, 4.213, 0.393], [5.436, 3.319, 9.517], [6.679, 2.389, 6.153], [3.235, 6.804, 5.009], [4.426, 8.202, 7.028], [8.34, 1.704, 4.577], [9.855, 6.112, 2.351], [3.198, 5.621, 7.662], [6.694, 0.338, 9.471], [4.328, 10.255, 10.202], [5.807, 2.305, 3.433], [6.104, 8.253, 9.52], [5.389, 7.912, 1.743], [6.896, 1.793, 0.95], [1.285, 5.844, 3.629], [5.259, 5.231, 4.706], [8.431, 7.431, 8.503], [3.775, 2.342, 1.015], [7.922, 9.86, 1.824], [7.168, 9.308, 7.103], [5.881, 5.297, 2.122], [6.635, 6.669, 6.874], [2.938, 9.993, 8.007], [10.327, 3.963, 9.001], [8.769, 4.25, 5.7], [0.61, 6.437, 10.348], [1.428, 1.985, 10.567], [0.683, 8.254, 1.658], [0.527, 10.644, 8.957], [1.891, 9.01, 5.369], [6.49, 5.744, 9.558], [3.312, 2.7, 3.695], [0.786, 0.849, 3.855], [9.948, 9.846, 6.225], [1.566, 3.305, 7.473], [3.643, 1.712, 9.056], [0.378, 3.368, 4.172], [9.208, 1.913, 9.756], [8.134, 7.12, 0.358], [3.366, 8.874, 3.234], [3.115, 6.765, 1.697], [2.743, 4.222, 9.81], [8.834, 7.573, 5.787], [7.745, 7.418, 2.91], [3.08, 0.367, 4.581], [2.461, 0.066, 1.812], [5.417, 4.446, 7.348], [0.644, 5.745, 5.961], [5.439, 7.934, 4.449], [9.22, 1.979, 7.0]], "Si": [[7.273, 7.175, 9.652], [9.258, 8.997, 5.085], [2.029, 5.71, 5.072], [8.302, 2.735, 5.906], [2.504, 3.192, 0.325], [8.923, 3.549, 9.693], [7.769, 7.761, 7.025], [6.346, 4.38, 8.712]], "Y": [[0.56, 2.145, 2.219], [1.071, 5.564, 8.251]]}}, "structure_relaxed_by_dft": {"cubic_cell_side_angstrom": 10.668, "positions_angstrom": {"Hf": [[3.586, 3.497, 8.023], [6.451, 9.123, 2.989], [4.65, 6.516, 3.082], [7.763, 5.586, 1.765], [6.839, 0.269, 5.808], [4.019, 9.252, 5.266], [1.22, 6.131, 1.596], [1.115, 9.652, 7.077], [8.272, 0.414, 0.149], [4.735, 6.277, 6.44], [7.736, 2.333, 2.747], [0.125, 1.989, 8.178], [5.293, 1.49, 10.418], [2.412, 0.252, 9.778], [3.749, 8.944, 1.205], [1.946, 2.256, 5.288], [9.268, 8.274, 1.876], [4.113, 1.017, 2.928], [0.435, 8.39, 9.978], [10.01, 5.031, 4.325], [5.102, 9.571, 8.35], [1.469, 9.712, 3.469], [4.869, 3.319, 4.945]], "O": [[5.216, 10.434, 1.744], [1.138, 1.008, 6.668], [7.87, 9.669, 4.557], [2.274, 8.914, 10.412], [1.629, 4.051, 1.446], [7.809, 3.789, 8.492], [5.074, 10.644, 6.634], [0.734, 7.903, 8.082], [10.171, 8.846, 3.747], [8.409, 4.144, 3.107], [3.804, 2.337, 6.331], [9.514, 9.41, 0.036], [9.281, 1.475, 1.739], [2.815, 4.322, 5.321], [5.552, 10.537, 4.25], [8.472, 4.216, 0.385], [5.419, 3.315, 9.492], [6.664, 2.386, 6.159], [3.241, 6.8, 4.987], [4.41, 8.184, 7.012], [8.321, 1.701, 4.579], [9.845, 6.117, 2.351], [3.202, 5.602, 7.633], [6.685, 0.347, 9.453], [4.323, 10.25, 10.201], [5.786, 2.311, 3.427], [6.073, 8.249, 9.524], [5.401, 7.894, 1.751], [6.876, 1.784, 0.96], [1.279, 5.841, 3.627], [5.265, 5.225, 4.688], [8.416, 7.431, 8.506], [3.76, 2.342, 1.007], [7.932, 9.869, 1.851], [7.16, 9.292, 7.089], [5.876, 5.278, 2.11], [6.636, 6.649, 6.87], [2.938, 9.97, 8.028], [10.322, 3.955, 8.982], [8.755, 4.252, 5.697], [0.6, 6.425, 10.338], [1.405, 1.997, 10.557], [0.681, 8.247, 1.657], [0.535, 10.628, 8.96], [1.899, 9.0, 5.362], [6.476, 5.736, 9.544], [3.277, 2.685, 3.68], [0.788, 0.852, 3.85], [9.941, 9.84, 6.238], [1.567, 3.296, 7.443], [3.62, 1.7, 9.051], [0.377, 3.379, 4.186], [9.199, 1.906, 9.741], [8.117, 7.122, 0.369], [3.369, 8.854, 3.214], [3.116, 6.755, 1.683], [2.727, 4.218, 9.779], [8.84, 7.56, 5.779], [7.738, 7.407, 2.915], [3.07, 0.349, 4.545], [2.461, 0.052, 1.775], [5.409, 4.431, 7.318], [0.652, 5.741, 5.961], [5.436, 7.922, 4.446], [9.21, 1.968, 6.999]], "Si": [[7.249, 7.173, 9.651], [9.255, 8.996, 5.087], [2.032, 5.707, 5.066], [8.289, 2.737, 5.916], [2.492, 3.202, 0.32], [8.915, 3.545, 9.673], [7.766, 7.748, 7.017], [6.335, 4.376, 8.688]], "Y": [[0.554, 2.162, 2.229], [1.085, 5.554, 8.249]]}}, "run_times": ["melt and quench on the learned potential PET-MAD-S 1.6 (with VASP's single points, to correct its pressure), 6 runs (98 to 100 atoms): 7,591 to 13,058 s each on 4 vCPUs (AMD EPYC).", "r²SCAN+rVV10 relaxation in VASP, 6 runs (98 to 100 atoms): 317 to 893 s each on 16 vCPUs (AMD EPYC).", "r²SCAN response to a field in VASP, 4 runs (98 to 100 atoms): 1,203 to 2,006 s each on 16 vCPUs (AMD EPYC).", "r²SCAN+rVV10 force constants in VASP, 4 runs (98 to 100 atoms): 655 to 904 s each on 16 vCPUs (AMD EPYC, Intel Xeon).", "r²SCAN+rVV10 elastic constants in VASP, 6 runs (98 to 100 atoms): 799 to 1,896 s each on 16 vCPUs (AMD EPYC, Intel Xeon).", "HSE06 levels in VASP, 4 runs (98 to 100 atoms): 154 to 293 s each on 16 vCPUs (AMD EPYC, Intel Xeon).", "r²SCAN optical spectrum in VASP, 4 runs (98 to 100 atoms): 475 to 933 s each on 16 vCPUs (AMD EPYC, Intel Xeon)."]}